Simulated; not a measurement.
{"formula": "HfMo3Mn8", "space_group": "P3m1", "property": "magnetic ground state among collinear orders", "method": {"name": "r²SCAN", "program": "dft", "known_error": "On metals of V to Ni other than oxides and halides in our tests, it told rightly whether a magnet has a net moment or is an antiferromagnet in 82 of 96, made strong magnets' net moments 14% too large on average, and gave moments to 13 of 22 that have no magnetic order. Its competing phases and elements may have used any of our builds. Put on one zero, their energies agreed within 0.13 meV per atom in nine of ten, but about one magnetic run in fifty ended in another state."}, "notes": ["The moments are spins alone, and a site's is that within a sphere whose radius is about 0.4 of its atom's shortest bond.", "A label such as Mo1 counts that element's sites, in the structure's order.", "The values with spin–orbit coupling rest on a further run, with no atom moved and the spins started along c. All the others leave it out.", "Plain r²SCAN's moments in the antiferromagnetic metals that we tested were about right where the measured ones are large, but 1 to 2 μB too high where those are about 2 μB or less. Plain r²SCAN also gives moments, small or large, to many metals that have no magnetic order.", "r²SCAN's large moments on Mn made several metals' volumes over 5% too large in our tests."], "caution": "Some of these results are doubtful; see the notes after them.", "values": {"magnetic_order": "antiferromagnetic", "kind_of_order_is_decided_in_this_method": true, "net_moment_μB_per_formula_unit": 0.0, "site_moments_μB": {"Hf": [0.07, -0.07], "Mo1": [0.03, -0.03], "Mn1": [2.75, -2.75], "Mn2": [2.97, -2.97], "Mn3": [3.0, -3.0], "Mn4": [2.94, -2.94, 2.91, -2.91]}, "with_spin_orbit": {"sizes_of_spin_moments_μB": {"Mn": {"from": 2.75, "to": 3.0}}}, "without_it_on_the_same_k_points": {"sizes_of_spin_moments_μB": {"Mn": {"from": 2.75, "to": 3.01}}}, "list_of_orders": [{"order": "the ground state's order (spins opposed in 2/3 of the Mn3–Mn3 pairs at 2.39 Å, all of the Mn1–Mn4 pairs at 2.45 Å, all of the Mn1–Mn3 pairs at 2.45 Å and all of the Mn2–Mn4 pairs at 2.50 Å)", "energy_meV_per_magnetic_atom": -217}, {"order": "spins opposed in 2/3 of the Mn3–Mn3 pairs at 2.39 Å, 2/3 of the Mn1–Mn4 pairs at 2.45 Å, 2/3 of the Mn1–Mn3 pairs at 2.45 Å and 2/3 of the Mn2–Mn4 pairs at 2.50 Å", "energy_meV_per_magnetic_atom": -158}, {"order": "spins opposed in none of the Mn3–Mn3 pairs at 2.39 Å, all of the Mn1–Mn4 pairs at 2.45 Å, all of the Mn1–Mn3 pairs at 2.45 Å and all of the Mn2–Mn4 pairs at 2.50 Å", "energy_meV_per_magnetic_atom": -101}, {"order": "spins opposed in none of the Mn3–Mn3 pairs at 2.39 Å, all of the Mn1–Mn4 pairs at 2.45 Å, all of the Mn1–Mn3 pairs at 2.45 Å and none of the Mn2–Mn4 pairs at 2.50 Å", "energy_meV_per_magnetic_atom": 0}]}, "structure": {"cell": {"a": 4.981, "c": 7.929}, "sites": [["Hf", "1a", 0, 0, 0], ["Mo", "1a", 0, 0, 0.3686], ["Mo", "1b", "1/3", "2/3", 0.5018], ["Mo", "1b", "1/3", "2/3", 0.8476], ["Mn", "1c", "2/3", "1/3", 0.4313], ["Mn", "1c", "2/3", "1/3", 0.9306], ["Mn", "3d", 0.4936, 0.5064, 0.1857], ["Mn", "3d", 0.839, 0.161, 0.6774]], "relaxed_in": "r²SCAN", "starting_structure": "a calculated one from the Alexandria database"}, "ground_state": {"method": "r²SCAN", "program": "dft", "energy_above_hull_meV_per_atom": 73}, "notes_on_the_results": {"notes": ["By their coarse meshes of k-points, the list's energies can be several meV off.", "Spins are opposed in 2/3 of the Mn3–Mn3 pairs at 2.39 Å and in 2/3 of the Mn4–Mn4 pairs at 2.41 Å.", "This is the lowest state found from 69 collinear starts. The list's distances and energies, per Mn, are from rougher runs with fewer k-points, on one structure close to the final one. With the two compared states relaxed and with the full k-points, this state lies 105 meV per Mn below the state that parallel spins led to. Some spins of a parallel start turned over by themselves, so there is no relaxed parallel state to compare with. The list leaves out further states, from −50 up.", "By our own fit to the orders' energies, the couplings compete. So a non-collinear order, which this search leaves out, is likely to be lower.", "In its magnetic order, a distortion strains the crystal by up to 0.9% and shifts atoms by up to 0.06 Å, which is averaged out in the structure that is given."]}}